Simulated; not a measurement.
{"property": "energy of a planar fault", "host": "Ge", "host_structure": "diamond-cubic", "fault": "coherent twin boundary on (1 1 1)", "condition": "2×10²⁰ free holes per cm³", "series": ["The coherent twin boundary on (1 1 1) in diamond-cubic Ge, by free carriers"], "definition": "The energy is the excess over the perfect crystal, for each unit of the fault's area. The carriers have a uniform background of opposite charge in place of dopants, in the neutral crystal's lattice. The smearing weakens their binding, and a deep level can draw only on the carriers of this short cell.", "method": "r²SCAN, with plane waves and PAW, in a periodic cell of 44 atoms with no vacuum, and two boundaries in its 72 Å. The stacking defines the structure, so none was searched for. The atoms and the cell relaxed along the normal, keeping the threefold symmetry. The plane waves faded out smoothly about a cutoff of 360 eV, with Gaussian smearing of 0.1 eV, and energies are taken to zero width. It was relaxed on 13×13×1 k-points, and its energy is on 25×25×2. The DFT code's search for lower electronic states ran on each final structure, and included magnetic ones. HSE06, PBEsol and LDA repeated it as single points on r²SCAN's structures, at 300, 300 and 300 eV. The structures were scaled by 1.000 for PBEsol and 0.991 for LDA, which brings the pure host to that functional's own volume. HSE06 took the coarser mesh, and its energies add r²SCAN's change from that to the finer one. There is no spin–orbit coupling, and no vibration or temperature. Neighbours are listed out to 3.00 Å, or to 1.22 times the nearest one's distance if that is more.", "known_errors": "Against measured intrinsic, I2 and single Shockley faults in 20 semiconductors, the median error was 10% (6 mJ/m²) in r²SCAN, 11% in HSE06, 18% in PBEsol and 29% in LDA. r²SCAN missed by a factor of 1.7 to 4.6 in ZnO, where it was low, and in GaN, InN, BeO, ZnS and ZnSe, where it was high. Other stackings' energies weren't checked. Cells half as long again moved 14 faults' energies by 1.2 mJ/m² (0.5%) on average, and at most by 9 (2.5%). The effect of strain or of carriers hasn't been checked against measurements.", "fault_energy_mJ_per_m2": {"r2SCAN": 34.9, "HSE06": 30.1, "PBEsol": 31.0, "LDA": 31.4}, "agreement": "The methods agree on the sign. They span 4.8, or 15% of their mean size.", "at_the_fault_r2SCAN": {"energy_for_each_cell_of_the_plane_meV": 30.4, "area_of_that_cell_ang2": 13.95, "on_the_coarser_mesh_mJ_per_m2": 33.8, "expansion_along_the_normal_ang": 0.026, "layers_by_cubic_or_hexagonal_stacking": "ccccchcccccccccchccccc", "nearest_inequivalent_atoms": [{"element": "Ge", "height_ang": -5.34, "stacking": "cubic", "neighbours_ang": "4 Ge at 2.458", "bader_charge_e": 0.0}, {"element": "Ge", "height_ang": -4.52, "stacking": "cubic", "neighbours_ang": "4 Ge at 2.457", "bader_charge_e": 0.01}, {"element": "Ge", "height_ang": -2.06, "stacking": "cubic", "neighbours_ang": "1 Ge at 2.454, 3 Ge at 2.460", "bader_charge_e": 0.0}, {"element": "Ge", "height_ang": -1.24, "stacking": "hexagonal", "neighbours_ang": "3 Ge at 2.460, 1 Ge at 2.476", "bader_charge_e": 0.0}]}, "perfect_crystal_r2SCAN": {"space_group": "Fd-3m (227)", "unstrained_cell_to_which_the_indices_refer": {"a_ang": 5.677, "b_ang": 5.677, "c_ang": 5.677, "alpha": 90.0, "beta": 90.0, "gamma": 90.0}, "bulk_modulus_at_fixed_shape_and_sites_GPa": 72, "unstrained_gap_eV": 0.36, "atoms": [{"element": "Ge", "neighbours_ang": "4 Ge at 2.458", "bader_charge_e": 0.0}]}, "structure_r2SCAN": {"space_group": "P6_3/mmc (194)", "cell_ang": [[4.014, 0.0, 0.0], [2.007, 3.476, 0.0], [0.0, 0.0, 72.156]], "atoms_ang": ["Ge 0.000 0.000 -0.026", "Ge 0.000 0.000 2.432", "Ge 4.014 2.317 3.252", "Ge 4.014 2.317 5.710", "Ge 2.007 1.159 6.530", "Ge 2.007 1.159 8.987", "Ge 0.000 0.000 9.808", "Ge 0.000 0.000 12.265", "Ge 4.014 2.317 13.085", "Ge 4.014 2.317 15.539", "Ge 2.007 1.159 16.365", "Ge 2.007 1.159 18.841", "Ge 4.014 2.317 19.667", "Ge 4.014 2.317 22.121", "Ge 0.000 0.000 22.941", "Ge 0.000 0.000 25.398", "Ge 2.007 1.159 26.219", "Ge 2.007 1.159 28.676", "Ge 4.014 2.317 29.497", "Ge 4.014 2.317 31.954", "Ge 0.000 0.000 32.774", "Ge 0.000 0.000 35.232", "Ge 2.007 1.159 36.052", "Ge 2.007 1.159 38.510", "Ge 4.014 2.317 39.330", "Ge 4.014 2.317 41.788", "Ge 0.000 0.000 42.608", "Ge 0.000 0.000 45.065", "Ge 2.007 1.159 45.886", "Ge 2.007 1.159 48.343", "Ge 4.014 2.317 49.163", "Ge 4.014 2.317 51.617", "Ge 0.000 0.000 52.443", "Ge 0.000 0.000 54.919", "Ge 4.014 2.317 55.745", "Ge 4.014 2.317 58.199", "Ge 2.007 1.159 59.019", "Ge 2.007 1.159 61.476", "Ge 0.000 0.000 62.297", "Ge 0.000 0.000 64.754", "Ge 4.014 2.317 65.574", "Ge 4.014 2.317 68.032", "Ge 2.007 1.159 68.852", "Ge 2.007 1.159 71.310"]}, "notes_on_the_results": {"doubts": ["In HSE06 the DFT code warned of excitonic_instability. That is a numerical caution on a cell with little or no gap, and not a finding."]}, "run_times": ["r²SCAN relaxation of the perfect crystal, in the DFT code (2 atoms): 8 s on 8 vCPUs (AMD EPYC).", "r²SCAN relaxation of a fault, with single points of it and of the perfect crystal, in the DFT code (44 atoms): 296 s on 16 vCPUs (AMD EPYC).", "HSE06 single points on r²SCAN's structures, in the DFT code (44 atoms): 66 s on one H200.", "PBEsol search for the perfect crystal's volume, in the DFT code (2 atoms): 3 s on 8 vCPUs (AMD EPYC).", "PBEsol single points on r²SCAN's structures, in the DFT code (44 atoms): 142 s on 16 vCPUs (AMD EPYC).", "LDA search for the perfect crystal's volume, in the DFT code (2 atoms): 4 s on 8 vCPUs (AMD EPYC).", "LDA single points on r²SCAN's structures, in the DFT code (44 atoms): 133 s on 16 vCPUs (AMD EPYC)."]}